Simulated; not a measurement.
{"formula": "CaCu3Ge4O12", "space_group": "Im-3", "property": "band gap and magnetic moments under pressure", "method": {"name": "r²SCAN, from cells of slightly less and more volume with the shape and atoms relaxed, at 0 K", "program": "dft", "known_error": "In our tests of r²SCAN on nine mostly stiff crystals without moments, the gap's dE/d ln V was on average 1.0 eV from the measured one and its dE/dP 7 meV per GPa, though a soft crystal's error per GPa can be many times that, and those tests say nothing of a magnet's slopes."}, "notes": ["The remaining notes are on the crystal's structure and ground state.", "The measured crystal that matches it was made under high pressure, and may be only metastable at normal pressure.", "r²SCAN can choose the wrong magnetic order, or give one to a crystal that really has none."], "caution": "The crystal's structure or ground state is in some doubt; see the notes after the results.", "values": {"gap_slope_with_pressure_meV_per_GPa": 6.1, "gap_slope_with_log_volume_eV": -1.43, "least_direct_gap_slope_with_log_volume_eV": -2.64, "log_moment_slope_with_log_volume": 0.03, "hydrostatic_bulk_modulus_GPa": 235}, "structure": {"cell": {"a": 7.218}, "sites": [["Ca", "2a", 0, 0, 0], ["Cu", "6b", 0, 0.5, 0.5], ["Ge", "8c", 0.25, 0.25, 0.25], ["O", "24g", 0, 0.1844, 0.3007]], "relaxed_in": "r²SCAN", "starting_structure": "a measured one from the Crystallography Open Database"}, "ground_state": {"method": "r²SCAN", "program": "dft", "energy_above_hull_meV_per_atom": 45, "band_gap_eV": 1.88, "magnetic_order": "ferromagnetic"}, "notes_on_the_results": {"notes": ["With 2% less and more volume (steps of 0.02 in ln V), and the shape and atoms relaxed, in the same magnetic order, the pressure changes by +4.91 and −4.47 GPa, which is a bulk modulus of 235 GPa.", "The r²SCAN gap changes by +28 meV when squeezed and by −29 meV when stretched, so dE/d ln V is −1.43 eV and dE/dP is 6.1 meV per GPa.", "The least direct gap changes by +53 meV when squeezed and by −53 meV when stretched, so its dE/d ln V is −2.64 eV and its dE/dP is 11.3 meV per GPa.", "The integral of the spin density's size, which is 0.17 μB per atom, changes by −0.07% when squeezed and by +0.07% when stretched, so d ln m/d ln V is 0.03. The net moment doesn't change.", "The remaining notes are on the crystal's structure and ground state.", "Without a U, the gap in r²SCAN of a compound with moments on an open d shell can be several times too narrow."]}, "run_times": {"this_property": ["r²SCAN relaxation in a fixed cell, 3 runs (20 atoms, 6×6×6 k-mesh, spin-polarised): from 9 s (1 step) to 21 s (3 steps) on 16 vCPUs, summing to 42 s.", "r²SCAN single point with band energies, 3 runs (20 atoms, 6×6×6 k-mesh, bands at 28 k-points, spin-polarised): 10 to 12 s each on 16 vCPUs (AMD EPYC), summing to 33 s.", "Together these used 20 vCPU-minutes."]}}